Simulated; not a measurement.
{"formula": "NaMgAs", "space_group": "P4/nmm", "property": "surface energy and band edges", "of": {"face": "(0 0 1)", "termination": "Na, with As at 1.08 Å beneath it as cut"}, "method": {"name": "r²SCAN on a slab, with HSE06 for the band edges that are marked so", "program": "dft", "known_error": "In our tests on ten faces, ionisation energies were on average 0.4 eV off in HSE06 and 0.8 in r²SCAN, and up to 1.1 and 1.7 too low (MgO), and seven faces' affinities 0.3 and 0.4 eV off on average, and up to 0.9 and 1.2; the surface energy is untested."}, "notes": ["The cut breaks 10.4 Na–As (2.96 Å) bonds per nm², for the two new faces together.", "The slab is bare and stoichiometric. A learned potential (PET-OMat) chose its cut and starting positions, from which r²SCAN relaxed it, with its middle held. A reconstruction may have been missed.", "The remaining notes are on the crystal's structure and ground state.", "The gap in r²SCAN is typically 20 to 30% too narrow, by our tests."], "values": {"surface_energy_J_per_m2": 0.32, "ionisation_energy_eV": 3.06, "electron_affinity_eV": 1.36, "ionisation_energy_hse06_eV": 3.26, "electron_affinity_hse06_eV": 1.49, "gap_at_face_eV": 1.7, "tensile_surface_stress_averaged_over_directions_N_per_m": 0.5, "outer_atoms_move_out_from_slab_middle_A": {"Na": -0.13}}, "structure": {"origin_choice": 2, "cell": {"a": 4.393, "c": 7.111}, "sites": [["Na", "2c", 0.25, 0.25, 0.3674], ["Mg", "2a", 0.75, 0.25, 0], ["As", "2c", 0.25, 0.25, 0.7843]], "relaxed_in": "r²SCAN", "starting_structure": "a measured one from the Crystallography Open Database", "slab": {"atoms": 18, "thickness_A": 21.3, "surface_cell": {"a": 4.39, "b": 4.39, "gamma": 90.0}}}, "ground_state": {"method": "r²SCAN", "program": "dft", "energy_above_hull_meV_per_atom": 0, "magnetic_order": "none"}, "run_times": {"this_property": ["The learned potential PET-OMat, first guess at the structure, which DFT may not use (6 atoms): 7 s on 4 vCPUs (AMD EPYC).", "The learned potential PET-OMat, screening and relaxations of candidate slabs, 3 runs (at most 128 atoms): from 28 s (1 face) to 2.4 min (12 faces) on 16 vCPUs (AMD EPYC), summing to 3.7 min.", "r²SCAN relaxation in a fixed cell, 2 runs (16 k-points, cell with vacuum): 12 s (12 atoms, 3 steps) and 21 s (18 atoms, 2 steps) on 4 vCPUs (Intel Xeon).", "r²SCAN relaxation in a fixed cell, 6 runs (cell with vacuum): from 17 s (24 atoms, 8 k-points, 4 steps) to 1.7 min (72 atoms, 8 k-points, 5 steps) on 16 vCPUs (Intel Xeon), summing to 4.4 min.", "r²SCAN single point, 12 runs: from 5 s (6 atoms, 100 k-points) to 30 s (24 atoms, 15 k-points, cell with vacuum) on 4 vCPUs (Intel Xeon), summing to 2.7 min.", "r²SCAN single point, 5 runs (cell with vacuum): from 20 s (36 atoms, 15 k-points) to 2.5 min (72 atoms, 14 k-points) on 16 vCPUs (Intel Xeon), summing to 4.2 min.", "r²SCAN single point with band energies, 4 runs (cell with vacuum): from 11 s (18 atoms, 25 k-points, bands at 23 k-points) to 3.8 min (72 atoms, 14 k-points, bands at 21 k-points) on 16 vCPUs (Intel Xeon), summing to 6.0 min.", "r²SCAN single point with band energies, 2 runs (6 atoms, bands at 1 k-point): 5 s (64 k-points) and 5 s (75 k-points) on 4 vCPUs (Intel Xeon).", "HSE06 single point with band energies (6 atoms, 64 k-points, bands at 1 k-point): 13 s on 16 vCPUs (AMD EPYC).", "HSE06 single point, 4 runs (cell with vacuum): from 12 s (12 atoms, 9 k-points) to 5.3 min (48 atoms, 8 k-points) on 16 vCPUs (Intel Xeon), summing to 7.5 min.", "Together these used 7.2 vCPU-hours.", "These runs were for 4 cuts of its faces together."]}}